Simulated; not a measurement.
{"formula": "ZrNiRhCu", "space_group": "Pmmm", "property": "relaxed structure and formation energy", "method": {"name": "r²SCAN", "program": "dft", "known_error": "On alloys and other crystals with few anions or none in our tests, it missed measured formation enthalpies by 0.05 eV per atom and volumes by 1.5% on average. Its competing phases and elements may have used any of our builds. Put on one zero, their energies agreed within 0.13 meV per atom in nine of ten, but about one magnetic run in fifty ended in another state."}, "notes": ["A learned potential took the relaxation's first steps, and DFT finished it. No distortion of lower symmetry was looked for, except any that an order of spins or orbitals brings, so the crystal may be unstable against one.", "The hull is built from a list of measured and predicted phases of these elements, in the same method. Most of those were relaxed by a learned potential and then loosely by DFT, which in a few left the potential's cell as it was.", "In our tests the cohesive energies of 22 transition metals missed by 0.4 eV per atom on average, and a compound carries its elements' errors in proportion.", "The states at the Fermi level are averaged over about 0.1 eV.", "The formation energy is relative to ω-Zr (lower in r²SCAN than its usual form), ferromagnetic fcc Ni, fcc Rh and fcc Cu.", "Our list of phases has no other structure of this formula, so none was compared."], "values": {"formation_energy_eV_per_atom": -0.501, "energy_above_hull_meV_per_atom": 19, "cohesive_energy_eV_per_atom": 5.42, "band_gap_eV": 0.0, "states_at_fermi_level_per_eV_per_atom": 0.22, "unenhanced_sommerfeld_coefficient_mJ_per_K2_per_mol_of_atoms": 0.53, "density_g_per_cm3": 9.37, "volume_Å3_per_atom": 14.01, "magnetic_order": "none", "dimensions_of_bonding": 3, "is_polar": false, "nearest_neighbours_Å": {"Ni–Cu": 2.66, "Zr–Rh": 2.66}, "neighbours": {"Zr": "4 Rh at 2.66 Å, 4 Ni at 2.69 Å and 4 Cu at 2.78 Å [cuboctahedron]", "Ni": "4 Cu at 2.66 Å, 4 Zr at 2.69 Å and 4 Rh at 2.78 Å [cuboctahedron]", "Rh": "4 Zr at 2.66 Å, 4 Cu at 2.69 Å and 4 Ni at 2.78 Å [cuboctahedron]", "Cu": "4 Ni at 2.66 Å, 4 Rh at 2.69 Å and 4 Zr at 2.78 Å [cuboctahedron]"}, "shortest_distances_of_other_pairs_Å": {"Zr–Zr": 3.61, "Ni–Ni": 3.61, "Rh–Rh": 3.61, "Cu–Cu": 3.61}, "lowest_mixture_of_other_formulas": [{"formula": "Zr2Rh3Cu", "space_group": "P-3m1", "share_of_atoms": 0.429, "formation_energy_eV_per_atom": -0.745, "structure_is_by_analogy": true}, {"formula": "ZrNi4Cu", "space_group": "F-43m", "share_of_atoms": 0.214, "formation_energy_eV_per_atom": -0.34, "structure_is_from": "OQMD"}, {"formula": "ZrRhCu4", "space_group": "F-43m", "share_of_atoms": 0.214, "formation_energy_eV_per_atom": -0.304, "structure_is_from": "Alexandria"}, {"formula": "ZrNi3", "space_group": "P6_3/mmc", "share_of_atoms": 0.143, "formation_energy_eV_per_atom": -0.441, "structure_is_from": "the Materials Project"}], "energy_above_that_mixture_meV_per_atom": 19}, "structure": {"cell": {"a": 3.615, "b": 3.892, "c": 3.984}, "sites": [["Zr", "1a", 0, 0, 0], ["Ni", "1d", 0.5, 0, 0.5], ["Rh", "1f", 0.5, 0.5, 0], ["Cu", "1g", 0, 0.5, 0.5]], "relaxed_in": "r²SCAN", "before_relaxation": {"source": "a calculated one from the Alexandria database", "space_group": "Pmmm", "cell": {"a": 3.671, "b": 3.939, "c": 4.01}, "sites": [["Zr", "1a", 0, 0, 0], ["Ni", "1d", 0.5, 0, 0.5], ["Rh", "1f", 0.5, 0.5, 0], ["Cu", "1g", 0, 0.5, 0.5]]}}, "notes_on_the_results": {"notes": ["No lower state came from starting with parallel spins."]}, "run_times": {"relaxation_and_ground_state": ["The learned potential PET-OMat, first guess at the structure, which DFT may not use (4 atoms): 11 s on 4 vCPUs (AMD EPYC).", "r²SCAN single point, 4 runs (4 atoms): from 8 s (160 k-points, spin-polarised) to 12 s (560 k-points, spin-polarised, light settings) on 4 vCPUs (AMD EPYC), summing to 40 s.", "r²SCAN relaxation (4 atoms, 672 k-points, 4 steps): 13 s on 4 vCPUs (AMD EPYC).", "r²SCAN relaxation (4 atoms, 3,744 k-points, 5 steps): 18 s on 16 vCPUs (AMD EPYC).", "r²SCAN single point with band energies (4 atoms, 784 k-points, bands at 576 k-points): 12 s on 4 vCPUs (AMD EPYC).", "Together these used 9.9 vCPU-minutes."]}}